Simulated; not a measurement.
{"formula": "Ba2TiSi2O8", "space_group": "P4bm", "property": "point defect", "of": {"defect": "interstitial H"}, "method": {"name": "r²SCAN supercell at one k-point, searched from several starting structures in PBEsol, relaxed in VASP, given its energies by single points in our DFT code, corrected for its size, and set against HSE06's band edges", "program": "VASP 6.6.1 for the supercells' structures, with our DFT code for their energies, our DFT code for the band edges and the permittivity, and pydefect 0.10.1 for the correction", "known_error": "Hydrogen's levels were 0.07 eV from measured ones on average in eight semiconductors, though in wide gaps it came out deep where a shallow state is also seen; formation energies were 0.5 eV off for Schottky and Frenkel pairs, nearly all in halides, and a like calculation of neutral oxygen vacancies was 0.8 eV off. All those tests but the oxygen vacancies' had VASP's energies for the supercells, and not our DFT code's. The cells weren't relaxed again in our DFT code, which would usually change the energies only slightly. A capture's relaxation and emission peak are more sensitive to that."}, "notes": ["Charges from +1 to −1 were calculated, in a supercell of 52 atoms whose images lie 10.0 Å apart. There, at one mean-value k-point, away from Γ, VASP relaxed eleven defect structures with PBEsol, and then, with r²SCAN, the best at each charge that the defect held. A relaxation stops, often at its first step in the second functional, once it is predicted to gain under 4 meV more in the first or 8 meV in the second, and that gain is counted. One that runs out of steps may have up to 50 meV left. The size correction (after Kumagai and Oba) uses a static permittivity of 8.1 to 16.4 by axis.", "Only its likeliest places were calculated, so a lower one may have been missed. Only the nearest neighbours are listed, so longer bonds may be left out. In such a compound of Ti, HSE06's gap may be too wide as well as too narrow, and the levels' depths err with it. The edges' error also passes into the formation energies of charged states, and of those with a shallow or localised carrier.", "The remaining notes are on the crystal's structure and ground state.", "In a wide-gap oxide of Ti, V, Nb, Ta, Mo or W, the gap in r²SCAN is typically 0 to 15% below the measured edge of absorption, by our tests."], "values": {"host_band_gap_eV": 5.85, "stable_charges": [1, -1], "transition_levels": [{"charges": "+1/-1", "above_valence_band_eV": 4.24, "below_conduction_band_eV": 1.61}], "formation_energy_with_fermi_level_at_valence_band_top_eV": {"+1": -2.38, "0": 1.99, "-1": 6.09}, "formation_energy_with_fermi_level_in_mid_gap_eV": 0.54, "growth_for_these_energies": {"favours_the_defect": "most", "chemical_potentials_from_elements_at_0_K_eV": {"H": -0.71}, "in_equilibrium_with": ["H₂ gas at 1000 K and 1 bar"]}, "capture_of_a_carrier": {"charge_before": -1, "captures": "hole", "zero_phonon_line_eV": 4.11, "relaxation_energy_eV": null, "mean_phonon_energy_meV": null, "huang_rhys_factor": null, "classical_barrier_to_nonradiative_capture_eV": null, "emission_peak_if_radiative_eV": null, "emission_width_at_300_K_eV": null}}, "structure": {"cell": {"a": 8.552, "c": 5.214}, "sites": [["Ba", "4c", 0.1731, 0.6731, 0], ["Ti", "2a", 0, 0, 0.4596], ["Si", "4c", 0.3719, 0.8719, 0.4831], ["O", "2a", 0, 0, 0.7833], ["O", "2b", 0.5, 0, 0.3673], ["O", "4c", 0.3736, 0.8736, 0.7884], ["O", "8d", 0.0772, 0.2073, 0.3518]], "relaxed_in": "r²SCAN", "starting_structure": "a measured one from the Crystallography Open Database"}, "ground_state": {"method": "r²SCAN", "program": "our DFT code", "energy_above_hull_meV_per_atom": 0, "magnetic_order": "none"}, "notes_on_the_results": {"notes": ["Aligned by the mean electrostatic potential, HSE06's valence-band top lies 0.80 eV below r²SCAN's, and its conduction-band bottom 0.70 eV above r²SCAN's, whose gap is 4.36 eV with the supercell's settings. Unless it is said below, a deep level stays put while those edges move, so its depth changes by that edge's shift.", "The formation energies and levels are from single points in our DFT code with r²SCAN, at the same k-point, on the structures that VASP relaxed: the perfect cell's and the defect's at charges of +1, 0 and −1. The elements' energies are our DFT code's too, as the chemical potentials are. The structures, the spins, the orbitals that decide which states count and the relaxation that follows a capture are VASP's. So are r²SCAN's own gap and band edges above, and the energy by which the perfect crystal traps a carrier, which therefore compares only roughly with the energies here.", "The level (+1/−1) takes more than one electron at once (negative U), and there the charge 0 lies 0.13 eV higher.", "At a charge of +1, it has 1 O at 1.05 Å. At a charge of −1, it has 1 Si at 1.64 Å and 1 Ba at 2.46 Å.", "At a charge of −1 the defect can capture a hole from the valence-band top, which frees 4.11 eV. The energy that the atoms then give to phonons is too sensitive to the small forces that were left on the initial structure, so it isn't given, and nor is what follows from it. Any error in HSE06's gap passes into these energies. This capture is at the level (0/−1), 4.11 eV above the valence-band top and 1.74 eV below the conduction-band bottom. That isn't among the levels above, since the state at a charge of 0 misses being stable by 0.13 eV where it comes nearest. In that state, with one unpaired electron and 93% of the atoms' spin on one Ti, it has 1 O at 0.99 Å. The hole is taken from its band's edge, though by this method it first traps itself in this crystal, by 0.80 eV, which would lower the zero-phonon line by as much.", "H₂ is taken as no richer than at 1000 K and 1 bar, and all else is at 0 K. Steam and hydrogen's other gaseous compounds are counted only as solids at 0 K, so in a crystal that hydrogen reduces easily the true formation energy is higher. With the Fermi level less than 2.38 eV above the valence-band top its energy is below zero, so it would form until it had pushed the Fermi level back."]}, "run_times": {"this_property": ["Our DFT code, r²SCAN single point (26 atoms, 24 k-points): 9 s on 4 vCPUs (Intel Xeon 6975P-C).", "Our DFT code, HSE06 single point with band energies (26 atoms, 16 k-points, bands at 5 k-points): 2.0 min on 16 vCPUs (AMD EPYC).", "Our DFT code, r²SCAN single point with band energies (26 atoms, 54 k-points, bands at 4 k-points): 25 s on 4 vCPUs (Intel Xeon 6975P-C).", "Our DFT code, r²SCAN DFPT Γ-point phonons, permittivity and Born charges with their ground state (26 atoms, 24 k-points, further k-points of its own for the field's response): 98 s on 16 vCPUs (AMD EPYC).", "pydefect, finite-size charge corrections, 12 runs: 2 to 3 s each on 4 vCPUs (AMD EPYC), summing to 25 s.", "Our DFT code, r²SCAN single point, 4 runs (1 k-point): from 26 s (53 atoms, charged cell) to 59 s (53 atoms, spin-polarised) on 4 vCPUs (Intel Xeon), summing to 2.4 min.", "Its runs, timed or not, include those on the perfect crystal, and any on an element, but not those behind its hull of competing phases."]}}